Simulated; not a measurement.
{"formula": "Ag2WO4", "space_group": "Pnnm", "property": "the optical frequencies, with the atoms that move in each", "method": {"name": "lattice dynamics at Γ, starting from the crystal as relaxed in optB88-vdW", "program": "VASP 6.6.1", "run_in": "optB88-vdW", "as_run": ["VASP calculated the vibrations at Γ from displacements in optB88-vdW, for the relaxed crystal."], "in_general": "The harmonic frequencies at the zone centre of the primitive cell are calculated in the ground state's own method and magnetic order, for a metal or an insulator. They leave out the longitudinal shift, anharmonicity and the rest of the zone, so they can't show that a crystal is stable. Against 15 or more crystals' measurements, r²SCAN's and HSE06's highest frequency was typically 2 or 3% off, more if soft. Our DFT code gives the force constants, or VASP the forces on displaced atoms, from which our own scripts take them. The scripts impose the crystal's symmetry and the acoustic sum rule, and find the modes."}, "notes": ["VASP calculated the vibrations at Γ from displacements in optB88-vdW, for the relaxed crystal."], "caution": "Some of these results are doubtful; see the notes after them.", "structure": {"cell": {"a": 6.247, "b": 10.139, "c": 12.111}, "sites": [["Ag", "2a", 0, 0, 0], ["Ag", "2c", 0, 0.5, 0], ["Ag", "4e", 0, 0, 0.2754], ["Ag", "8h", 0.0166, 0.2465, 0.1437], ["W", "4f", 0, 0.5, 0.3556], ["W", "4g", 0.4815, 0.7234, 0], ["O", "4g", 0.3049, 0.396, 0], ["O", "4g", 0.3386, 0.9174, 0], ["O", "8h", 0.1599, 0.6573, 0.3886], ["O", "8h", 0.1871, 0.4251, 0.2618], ["O", "8h", 0.1896, 0.1749, 0.3857]], "relaxed_in": "optB88-vdW", "starting_structure": "a calculated one from the Materials Project"}, "values": {"lowest_optical_vibration_at_Γ_in_cm⁻¹": 13, "highest_vibration_at_Γ_without_the_longitudinal_shift_in_cm⁻¹": 853}, "notes_on_the_results": {"notes": ["Optical vibrations at Γ in cm⁻¹, each with the element that has the largest share of its kinetic energy: 13 (60% Ag), 21 (66% Ag), 22 (44% W), 31 (42% Ag), 33 (92% Ag), 34 (90% Ag), 40 (95% Ag), 41 (98% Ag), 43 (51% Ag), 44 (91% Ag), 46 (69% Ag), 47 (86% Ag), 47 (57% W), 47 (94% Ag), 50 (59% Ag), 53 (87% Ag), 53 (91% Ag), 54 (65% Ag), 54 (52% Ag), 54 (60% Ag), 56 (80% Ag), 58 (75% Ag), 58 (87% Ag), 60 (47% W), 60 (93% Ag), 61 (84% Ag), 63 (60% Ag), 64 (41% W), 69 (71% Ag), 70 (91% Ag), 70 (96% Ag), 70 (72% Ag), 75 (91% Ag), 79 (87% Ag), 80 (92% Ag), 81 (69% Ag), 82 (93% Ag), 83 (92% Ag), 85 (95% Ag), 86 (94% Ag), 86 (89% Ag), 88 (73% Ag), 91 (94% Ag), 98 (61% Ag), 98 (36% Ag), 105 (56% Ag), 106 (63% Ag), 106 (68% Ag), 108 (57% Ag), 109 (67% Ag), 111 (51% Ag), 114 (78% W), 117 (75% W), 119 (59% W), 121 (83% Ag), 123 (85% Ag), 125 (53% W), 126 (66% O), 141 (73% O), 151 (55% Ag), 152 (58% Ag), 158 (62% O), 159 (46% Ag), 159 (60% O), 161 (50% Ag), 165 (90% O), 166 (86% O), 173 (44% O), 177 (79% W), 177 (41% W), 179 (81% W), 182 (41% Ag), 187 (61% O), 188 (64% O), 188 (42% Ag), 198 (66% W), 201 (60% W), 207 (80% O), 209 (88% O), 210 (84% O), 210 (81% O), 212 (85% O), 220 (90% O), 231 (81% O), 231 (72% O), 235 (77% O), 236 (77% O), 239 (97% O), 256 (93% O), 256 (90% O), 262 (98% O), 276 (83% O), 280 (93% O), 281 (86% O), 281 (98% O), 286 (95% O), 295 (98% O), 315 (86% O), 316 (85% O), 321 (93% O), 324 (92% O), 326 (92% O), 328 (94% O), 331 (91% O), 335 (95% O), 338 (90% O), 338 (92% O), 345 (94% O), 347 (92% O), 348 (86% O), 349 (99% O), 354 (91% O), 354 (97% O), 364 (99% O), 369 (93% O), 370 (86% O), 377 (93% O), 377 (83% O), 378 (95% O), 382 (91% O), 390 (88% O), 390 (89% O), 396 (94% O), 419 (98% O), 420 (97% O), 425 (95% O), 428 (96% O), 462 (99% O), 464 (99% O), 464 (100% O), 466 (99% O), 489 (99% O), 491 (99% O), 524 (96% O), 525 (96% O), 531 (97% O), 546 (97% O), 568 (94% O), 571 (94% O), 608 (96% O), 615 (94% O), 635 (96% O), 636 (95% O), 647 (96% O), 669 (96% O), 718 (92% O), 722 (92% O), 724 (91% O), 747 (91% O), 753 (91% O), 754 (91% O), 757 (91% O), 764 (91% O), 773 (92% O), 781 (92% O), 785 (91% O), 786 (91% O), 833 (98% O), 834 (98% O), 838 (97% O), 844 (98% O), 851 (98% O), 851 (96% O), 852 (97% O), 853 (96% O). In a polar crystal these are the transverse frequencies.", "The lowest frequency is too near zero to tell whether the crystal would distort, since for such a vibration a real one under 20 cm⁻¹ can't be told from an imaginary one.", "Each element's frequency in cm⁻¹, if one of its atoms moved in every primitive cell, all in step, with the other atoms held, as a root mean square over sites and directions: Ag 106, W 248 and O 481. The root mean square of all the frequencies at Γ, with the three acoustic ones as zero, is 380 cm⁻¹."], "on_the_method": {"caveats": ["The lowest frequency is too near zero to tell whether the crystal would distort, since for such a vibration a real one under 20 cm⁻¹ can't be told from an imaginary one."]}}, "run_times": {"this_calculation": ["VASP, optB88-vdW forces in one displaced cell for Γ phonons, 90 runs (56 atoms, 45 k-points): 61 min to 2.1 h each on 16 vCPUs, summing to 135 h."]}}